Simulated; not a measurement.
{"formula": "Sr8P2N3", "space_group": "C2/m", "property": "Bader charges", "method": {"name": "r²SCAN+rVV10, with Bader's analysis of the density", "program": "our DFT code", "known_error": "In our tests on over 100 crystals, our DFT code's and VASP's mean charges of an element differed by 0.01 e in the median, and by about 0.3 e at most, in perchlorates, where our DFT code's match a calculation with all the electrons."}, "notes": ["Sites are numbered by element in the order of the structure's list, and are given only where an element's atoms differ by 0.05 e or more.", "A Bader charge is not an oxidation state: in a salt it's usually smaller, and in an alloy it also counts how the atoms share the space.", "Our own script averages the atoms' charges, and gives any maximum of the density on a bond between two like atoms of a non-metal or metalloid to those atoms.", "Electrons between the atoms, as in an electride, count as an atom's unless the density has a maximum there.", "The remaining notes are on the crystal's structure and ground state.", "r²SCAN+rVV10 can give a metal moments that are too large, or that the real one lacks, and can choose the wrong order."], "caution": "The crystal's structure or ground state is in some doubt; see the notes after the results.", "values": {"mean_charges_e": {"Sr": 1.33, "P": -2.15, "N": -2.02}, "charges_of_unlike_sites_e": {"Sr1": 1.37, "Sr2": 1.31, "Sr3": 1.32}, "mean_basin_volumes_Å3": {"Sr": 22.9, "P": 53.4, "N": 23.2}, "electrons_outside_the_atoms_per_formula_unit": 0.29}, "structure": {"cell": {"a": 14.854, "b": 7.752, "c": 6.714, "beta": 108.77}, "sites": [["Sr", "4i", 0.096, 0, 0.4038], ["Sr", "4i", 0.3943, 0, 0.557], ["Sr", "8j", 0.1058, 0.2297, 0.8983], ["P", "4i", 0.2616, 0, 0.8208], ["N", "2a", 0, 0, 0], ["N", "4h", 0, 0.2562, 0.5]], "relaxed_in": "r²SCAN+rVV10", "starting_structure": "a calculated one from the Alexandria database"}, "ground_state": {"method": "r²SCAN+rVV10", "program": "our DFT code", "energy_above_hull_meV_per_atom": 98, "magnetic_order": "ferromagnetic", "kind_of_order_is_decided_in_this_method": false}, "notes_on_the_results": {"notes": ["The density has maxima away from the nuclei, whose 0.29 electrons per formula unit belong to no atom.", "The remaining notes are on the crystal's structure and ground state.", "The magnetic order is undecided, since no order with opposed spins was tried."]}, "run_times": {"this_property": ["Our DFT code, r²SCAN+rVV10 single point with Bader charges (13 atoms, 270 k-points, spin-polarised): 1.8 min on 16 vCPUs (Intel Xeon)."]}}